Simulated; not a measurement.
{"formula": "C20H16FeN6O10", "space_group": "P-1", "property": "electric field gradients and quadrupole couplings", "method": {"name": "r²SCAN+rVV10", "program": "dft", "known_error": "In our tests on 74 crystals, none a known magnet or with a U, 83 quadrupole couplings lay typically 10% from the measured ones, but small ones can be far off, and in four salts with nearly degenerate d orbitals Fe's Mössbauer splittings were mostly 1.6 to 3 times too large."}, "notes": ["The gradients are for atoms at rest. Vzz is the tensor's principal value of largest size. A coupling is the size of eQVzz/h, for the isotope's tabulated quadrupole moment Q (Stone, IAEA, INDC(NDS)-0833, 2021). A site's number counts its element's sites in the structure's order.", "The gradients are those of the magnetic state, whose order, uneven filling of the orbitals or slight distortion can give a site a gradient or an asymmetry that the structure's symmetry forbids. Where it makes a site's atoms differ, the largest is given. An NQR line leaves out the hyperfine field of that order, which would split it.", "Our tests had no ²H, and no ¹⁴N in a molecule. Where water or a CH₃, NH₃ or NH₄ group turns, a measured coupling is an average, and can be far smaller.", "The remaining notes are on the crystal's structure and ground state.", "Without a U, the gap in r²SCAN+rVV10 of a compound with moments on an open d shell can be several times too narrow.", "r²SCAN+rVV10 can choose the wrong magnetic order, or give one to a crystal that really has none."], "caution": "Some of these results are doubtful; see the notes after them.", "structure": {"cell": {"a": 6.675, "b": 8.253, "c": 9.337, "alpha": 83.23, "beta": 84.3, "gamma": 74.65}, "sites": [["Fe", "1a", 0, 0, 0], ["C", "2i", 0.1709, 0.638, 0.0192], ["C", "2i", 0.1742, 0.3148, 0.5287], ["C", "2i", 0.1905, 0.2941, 0.3823], ["C", "2i", 0.1962, 0.1748, 0.629], ["C", "2i", 0.2297, 0.0163, 0.5794], ["C", "2i", 0.2338, 0.6917, 0.8695], ["C", "2i", 0.2453, 0.0066, 0.43], ["C", "2i", 0.2491, 0.8659, 0.6796], ["C", "2i", 0.3395, 0.5963, 0.7602], ["C", "2i", 0.4549, 0.4188, 0.7577], ["O", "2i", 0.0654, 0.7529, 0.0939], ["O", "2i", 0.2237, 0.4831, 0.064], ["O", "2i", 0.281, 0.0262, 0.071], ["O", "2i", 0.4361, 0.3182, 0.8745], ["O", "2i", 0.4353, 0.6291, 0.3505], ["N", "2i", 0.1803, 0.8588, 0.8194], ["N", "2i", 0.2282, 0.1416, 0.3342], ["N", "2i", 0.3437, 0.7088, 0.6414], ["H", "2i", 0.1488, 0.4396, 0.5632], ["H", "2i", 0.1775, 0.4, 0.2997], ["H", "2i", 0.1875, 0.188, 0.7433], ["H", "2i", 0.2637, 0.0802, 0.1637], ["H", "2i", 0.272, 0.8864, 0.385], ["H", "2i", 0.339, 0.3858, 0.9594], ["H", "2i", 0.3927, 0.9237, 0.0815], ["H", "2i", 0.4074, 0.676, 0.5412]], "relaxed_in": "r²SCAN+rVV10", "starting_structure": "a measured one from the Crystallography Open Database"}, "values": {"sites": {"Fe": {"Vzz_1e21_V_per_m2": 17.9, "asymmetry": 0.18}, "C1": {"Vzz_1e21_V_per_m2": 3.36, "asymmetry": 0.21}, "C2": {"Vzz_1e21_V_per_m2": 3.02, "asymmetry": 0.1}, "C3": {"Vzz_1e21_V_per_m2": 3.34, "asymmetry": 0.76}, "C4": {"Vzz_1e21_V_per_m2": 4.1, "asymmetry": 0.2}, "C5": {"Vzz_1e21_V_per_m2": 2.05, "asymmetry": 0.83}, "C6": {"Vzz_1e21_V_per_m2": -1.72, "asymmetry": 0.36}, "C7": {"Vzz_1e21_V_per_m2": 3.11, "asymmetry": 0.66}, "C8": {"Vzz_1e21_V_per_m2": -1.81, "asymmetry": 0.15}, "C9": {"Vzz_1e21_V_per_m2": -1.92, "asymmetry": 0.54}, "C10": {"Vzz_1e21_V_per_m2": 3.13, "asymmetry": 0.58}, "O1": {"Vzz_1e21_V_per_m2": -11.3, "asymmetry": 0.79, "isotope": "17O", "quadrupole_coupling_size_MHz": 6.99, "highest_NQR_line_MHz": 1.91}, "O2": {"Vzz_1e21_V_per_m2": -10.5, "asymmetry": 0.92, "isotope": "17O", "quadrupole_coupling_size_MHz": 6.49, "highest_NQR_line_MHz": 1.74}, "O3": {"Vzz_1e21_V_per_m2": -12.9, "asymmetry": 0.78, "isotope": "17O", "quadrupole_coupling_size_MHz": 7.99, "highest_NQR_line_MHz": 2.19}, "O4": {"Vzz_1e21_V_per_m2": 11.6, "asymmetry": 0.06, "isotope": "17O", "quadrupole_coupling_size_MHz": 7.17, "highest_NQR_line_MHz": 2.15}, "O5": {"Vzz_1e21_V_per_m2": -14.3, "asymmetry": 0.3, "isotope": "17O", "quadrupole_coupling_size_MHz": 8.88, "highest_NQR_line_MHz": 2.62}, "N1": {"Vzz_1e21_V_per_m2": -6.0, "asymmetry": 0.35, "Vzz_axis": "at 53° to its shortest bond (to C)", "isotope": "14N", "quadrupole_coupling_size_MHz": 2.96, "highest_NQR_line_MHz": 2.48}, "N2": {"Vzz_1e21_V_per_m2": -8.73, "asymmetry": 0.28, "Vzz_axis": "at 60° to its shortest bond (to C)", "isotope": "14N", "quadrupole_coupling_size_MHz": 4.32, "highest_NQR_line_MHz": 3.54}, "N3": {"Vzz_1e21_V_per_m2": -4.1, "asymmetry": 0.53, "Vzz_axis": "at 89° to the line to its nearest atom, an H", "isotope": "14N", "quadrupole_coupling_size_MHz": 2.03, "highest_NQR_line_MHz": 1.79}, "H1": {"Vzz_1e21_V_per_m2": 2.9, "asymmetry": 0.05, "isotope": "2H", "quadrupole_coupling_size_MHz": 0.2, "highest_NQR_line_MHz": 0.153}, "H2": {"Vzz_1e21_V_per_m2": 2.65, "asymmetry": 0.05, "isotope": "2H", "quadrupole_coupling_size_MHz": 0.183, "highest_NQR_line_MHz": 0.14}, "H3": {"Vzz_1e21_V_per_m2": 2.77, "asymmetry": 0.07, "isotope": "2H", "quadrupole_coupling_size_MHz": 0.192, "highest_NQR_line_MHz": 0.147}, "H4": {"Vzz_1e21_V_per_m2": 2.57, "asymmetry": 0.16, "isotope": "2H", "quadrupole_coupling_size_MHz": 0.178, "highest_NQR_line_MHz": 0.14}, "H5": {"Vzz_1e21_V_per_m2": 2.58, "asymmetry": 0.11, "isotope": "2H", "quadrupole_coupling_size_MHz": 0.179, "highest_NQR_line_MHz": 0.139}, "H6": {"Vzz_1e21_V_per_m2": 0.92, "asymmetry": 0.47, "isotope": "2H", "quadrupole_coupling_size_MHz": 0.063, "highest_NQR_line_MHz": 0.055}, "H7": {"Vzz_1e21_V_per_m2": 3.91, "asymmetry": 0.12, "isotope": "2H", "quadrupole_coupling_size_MHz": 0.27, "highest_NQR_line_MHz": 0.211}, "H8": {"Vzz_1e21_V_per_m2": 2.95, "asymmetry": 0.14, "isotope": "2H", "quadrupole_coupling_size_MHz": 0.204, "highest_NQR_line_MHz": 0.161}}}, "ground_state": {"method": "r²SCAN+rVV10", "program": "dft", "energy_above_hull_meV_per_atom": 173, "magnetic_order": "ferromagnetic", "kind_of_order_is_decided_in_this_method": false}, "notes_on_the_results": {"notes": ["Where the asymmetry is near 1, Vzz's sign and axis say little.", "The remaining notes are on the crystal's structure and ground state.", "Its volume ends 8% smaller than in the measured structure from which it began. The calculation leaves out thermal and zero-point expansion.", "The magnetic order is undecided, since the lowest states are too close to rank with confidence."]}, "run_times": {"this_property": ["r²SCAN+rVV10 single point with electric field gradients, 2 runs (53 atoms, 96 k-points, spin-polarised): 3.2 to 3.3 min each on 16 vCPUs (AMD EPYC).", "r²SCAN+rVV10 single point (53 atoms, 96 k-points, spin-polarised): 4.1 min on 16 vCPUs (AMD EPYC).", "Together these used 2.8 vCPU-hours."]}}